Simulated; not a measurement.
{"formula": "Rb2USe3S", "space_group": "Immm", "property": "orbital make-up of the electronic states", "method": {"name": "r²SCAN+rVV10, with Löwdin's projections of the states", "program": "our DFT code", "known_error": "In our tests on 61 crystals, our DFT code and VASP agreed within 0.05 eV on a centre and 1 point on a share nine times in ten, but another choice of orbitals often changes a share by 10 to 60% of itself, and typically moves a centre by 0.1 eV, or by 0.3 for an early metal's d and 0.7 for a metal's p."}, "notes": ["Our DFT code projects the states on free atoms' orbitals, made orthogonal by Löwdin's method, and our own script averages over energy, so counts and shares are approximate.", "A shell's centre is the mean energy of the middle 80% of its filled states, over all its element's atoms, and its marks are the means around their 10% and 90% points. Its count includes its share of the bonds, so a formally empty shell has one too.", "Energies are from the valence-band top, and states are counted down to −12 eV, or −17 for Rb 4p, U 6d, Se 4p and S 3p. A shell may have gaps between its marks, so its centre is a mean and needn't be a level. Weight in a distant band can pull a mark far out, and the centre too.", "In reality the 5f states of U are much changed by spin–orbit coupling and by correlation, which are left out, so their figures are only a rough guide.", "The shares of the highest filled and the lowest empty state are means over any states that are degenerate with them. Those within 0.3 eV can differ, since a flatter band nearby can outweigh that state.", "The rest of the states lies in shells that aren't named, such as most elements' outer s, or in no orbital, as between the atoms. Most metals' empty p shells aren't projected on, so their neighbours' counts and shares take in part of that weight.", "The d shell of U is wide enough to take in part of the neighbours' states, so its weight in the filled states can be too high.", "These states are calculated without spin–orbit coupling, which would split Rb 4p and Se 4p, and could mix or swap the make-up of the band edges.", "The remaining notes are on the crystal's structure and ground state.", "With spin–orbit coupling a gap in r²SCAN+rVV10 is usually too narrow, so it needn't be nearer the real one than the gap without."], "caution": "The crystal's structure or ground state is in some doubt; see the notes after the results.", "structure": {"cell": {"a": 5.138, "b": 5.391, "c": 17.019}, "sites": [["Rb", "4i", 0, 0, 0.3552], ["U", "2a", 0, 0, 0], ["Se", "2d", 0.5, 0, 0.5], ["Se", "4i", 0, 0, 0.1526], ["S", "2b", 0, 0.5, 0.5]], "relaxed_in": "r²SCAN+rVV10", "starting_structure": "a calculated one from the Alexandria database"}, "values": {"filled_shells": {"Rb 4p": {"electrons_per_atom": 6.0, "centre_eV": -10.49, "lower_mark_eV": -10.6, "upper_mark_eV": -10.4}, "U 6d": {"electrons_per_atom": 3.0, "centre_eV": null, "lower_mark_eV": null, "upper_mark_eV": -1.8}, "U 5f": {"electrons_per_atom": 2.8, "centre_eV": -1.44, "lower_mark_eV": -2.6, "upper_mark_eV": -0.8}, "Se 4p": {"electrons_per_atom": 4.5, "centre_eV": -1.66, "lower_mark_eV": -3.0, "upper_mark_eV": -0.6}, "S 3p": {"electrons_per_atom": 4.4, "centre_eV": -2.55, "lower_mark_eV": -3.9, "upper_mark_eV": -0.9}}, "shares_within_0.3_eV_of_the_valence_band_top_percent": {"Se 4p": 82, "S 3p": 11, "U 5f": 5, "the rest": 2}, "shares_within_0.3_eV_of_the_conduction_band_bottom_percent": {"U 5f": 96, "Se 4p": 2, "U 6d": 1, "S 3p": 1, "the rest": 1}, "shares_of_the_highest_filled_state_percent": {"Se 4p": 88, "S 3p": 11, "the rest": 1}, "shares_of_the_lowest_empty_state_percent": {"U 5f": 97, "the rest": 3}}, "ground_state": {"method": "r²SCAN+rVV10", "program": "our DFT code", "energy_above_hull_meV_per_atom": 50, "magnetic_order": "none"}, "notes_on_the_results": {"notes": ["Part of U 6d lies far down, among the s bands, which pull its lower mark down to −12.2 eV, and can pull its centre too, which comes out at −4.45 eV, so neither is given as a value.", "The highest energy at which Rb 4p holds most of the states is −10.30 eV, and the next band begins 5.85 eV above that.", "The remaining notes are on the crystal's structure and ground state.", "In r²SCAN+rVV10, a gap as narrow as this crystal's is often half the real one, or less.", "Spin–orbit coupling takes the ground state's density of states at the Fermi level from 0.00 to 0.06 per eV per atom."]}, "run_times": {"this_property": ["Our DFT code, r²SCAN+rVV10 single point with density of states (7 atoms, 6×6×6 k-mesh, 11×11×11 k-mesh for the density of states): 23 s on 16 vCPUs (AMD EPYC)."]}}